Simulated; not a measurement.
{"formula": "Zn3Al2SeS5", "space_group": "R3", "property": "elastic stiffness", "method": {"name": "r²SCAN, from the stresses under strains of about 1% with the atoms relaxed, at 0 K", "program": "dft", "known_error": "In our tests of r²SCAN on semiconductors and insulators without moments, the bulk modulus was typically 6% from the measured one (167 crystals), and the shear modulus 4%, mostly too high (57)."}, "notes": ["The constants are the independent ones, in Voigt's notation, with x along a and y in the plane of a and b.", "The first three moduli are a polycrystal's, as Hill's means of Reuss's and Voigt's bounds, and they give the sound speeds and the Debye temperature. The hydrostatic bulk modulus is a single crystal's, in the limit of zero pressure. The minimum conductivity is Cahill's estimate of what vibrations alone would carry in the same solid fully disordered, at high temperature, and isn't the crystal's.", "An elastically stable crystal can still have unstable vibrations.", "The remaining notes are on the crystal's structure and ground state.", "The gap in r²SCAN is typically 20 to 30% too narrow, by our tests."], "structure": {"cell": {"a": 6.637, "c": 18.379}, "sites": [["Zn", "9b", 0.0062, 0.3238, 0], ["Al", "3a", 0, 0, 0.165], ["Al", "3a", 0, 0, 0.5028], ["Se", "3a", 0, 0, 0.9435], ["S", "3a", 0, 0, 0.2894], ["S", "3a", 0, 0, 0.6277], ["S", "9b", 0.0244, 0.336, 0.1271]], "relaxed_in": "r²SCAN", "starting_structure": "a calculated one, made by putting other elements into a structure from the Materials Project or the Crystallography Open Database and relaxing it with the learned potential PET-OMat"}, "values": {"bulk_modulus_GPa": 53.6, "shear_modulus_GPa": 29.2, "young_modulus_GPa": 74.1, "poisson_ratio": 0.27, "elastically_stable": true, "elastic_constants_GPa": {"C11": 86.3, "C12": 33.2, "C13": 31.1, "C33": 125, "C44": 27.2, "C14": 0.2, "C15": -0.5}, "density_g_per_cm3": 3.48, "hydrostatic_bulk_modulus_GPa": 53.0, "bulk_modulus_bounds_GPa": [53.0, 54.2], "shear_modulus_bounds_GPa": [28.8, 29.6], "universal_anisotropy_index": 0.17, "bulk_over_shear_modulus": 1.84, "young_moduli_along_x_y_z_GPa": [70.3, 70.3, 108], "linear_compressibilities_along_x_y_z_per_TPa": [7.22, 7.22, 4.43], "longitudinal_sound_speed_km_per_s": 5.16, "transverse_sound_speed_km_per_s": 2.9, "mean_sound_speed_km_per_s": 3.22, "debye_temperature_K": 347, "minimum_lattice_thermal_conductivity_W_per_m_K": 0.79}, "ground_state": {"method": "r²SCAN", "program": "dft", "energy_above_hull_meV_per_atom": 28, "magnetic_order": "none"}, "run_times": {"this_property": ["r²SCAN relaxation in a fixed cell for the elastic constants, 5 runs (11 atoms, 98 k-points): from 7 s (1 step) to 30 s (5 steps) on 16 vCPUs (AMD EPYC), summing to 1.9 min."]}}